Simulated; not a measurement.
{"material": "amorphous SiO₂/largely crystalline HfO₂ with an oxide layer of 50% Ce and 50% Ti", "family": "dipole layers between amorphous silica and largely crystalline hafnia", "design": {"dopant": "Ti", "codopant": "Ce", "share": 50}, "added_cations_1e14_per_cm2": {"Ce": 3.63, "Ti": 3.63}, "method": "Learned potentials made this structure. NEP89 quenched the two films, and PET-MAD relaxed them, and then, with every mass set to 25 u, melted the middle of the stack at 5000 K, held it at 3200 K for 4.5 ps, cooled it to 1400 K in 9 ps and then to 100 K, and relaxed it. r²SCAN at 500 eV (PAW, Γ point, dipole correction) then relaxed it for up to 12 steps, towards 0.12 eV/Å. Atoms tagged 0 stayed where the potentials put them, and those tagged 2 moved as one body. The undoped stacks' and crystalline oxides' values were calculated beforehand in the DFT code, with the same PAW files. A threshold shift is the vacuum step of a blank, which is the same stack with a layer of HfO₂, less this stack's.", "check_against_measurements": "This method missed its check: for six elements, differences between mean shifts were 0.32 V off, where 0.25 was allowed and predicting no change gives 0.44. That supports a large change's direction, and not its size. The other quantities are unchecked. No measured shift was compared for Ce. Measured with Ti alone, in other stacks: about +0.25 V for 1 nm of its oxide (Maeng et al., Applied Physics Letters 96, 082905, 2010).", "limits": "There is no silicon channel, gate metal or fixed charge, and the layer was put at the interface by hand. The potentials have no explicit long-range electrostatics. PET-MAD's energies favour large dipoles more than r²SCAN's do, so it probably exaggerates differences between layers. The slab's free faces can set its gap. The melt's height is fixed by an assumed volume for each oxide, which the added thickness mostly repeats.", "note": "This is one small glass. Its step scatters from glass to glass by 0.6 to 1.2 V, depending on the layer, so only the mean of many is a prediction. A state's shares are as the DFT code divides it among the atoms, and another division would give other shares.", "zero_of_the_shifts": "The blank only adds HfO₂ to HfO₂, which should shift nothing, yet its vacuum step lies 0.26 ± 0.05 V from that of the stack with no layer, for an unknown cause. So the zero of these shifts is unsure by about that much, and those from the blank were mostly more negative than the measured ones.", "threshold_shift_of_all_cells_V": {"mean": -0.348, "standard_error": 0.055, "cells": 124, "mean_from_the_stack_with_no_layer": -0.085}, "r2SCAN": {"vacuum_step_hafnia_less_silica_eV": -1.26, "slab_gap_eV": 0.982, "highest_filled_state_shares": {"Si": 0.0, "O": 0.95, "Hf": 0.05, "Ti": 0.0, "Ce": 0.0}, "lowest_empty_state_shares": {"Si": 0.0, "O": 0.04, "Hf": 0.0, "Ti": 0.0, "Ce": 0.96}, "threshold_shift_V": -0.219, "largest_force_left_eV_per_angstrom": 0.076, "dopants": {"Ce": {"effective_coordination_number": 5.17, "oxygen_bond_angstrom": 2.242, "share_of_its_oxygens_on_Si": 0.67, "share_of_its_oxygens_on_Hf": 0.29}, "Ti": {"effective_coordination_number": 4.23, "oxygen_bond_angstrom": 1.874, "share_of_its_oxygens_on_Si": 0.39, "share_of_its_oxygens_on_Hf": 0.56}}, "Si_O_Si_bridges": 37, "oxygens_on_one_Si": 22, "O_O_bonds": 0}, "structure_from_the_learned_potentials": {"cell_angstrom": [10.5, 10.5, 29.0], "elements": "Si O Si O O O O O O Si O O Si O O O Si O O O Si O O O Si O O O O O Si O Si Si Si Si Si Si O O O O O Si Si O O O Si O O Si O Si Si O O Si O Si O O O O Si O O O O O Si O O Hf O O O O O O O O Hf Hf O Hf O O Hf O O O O O O O O O Hf Hf Hf Hf Hf Hf Hf O Hf O O O O O Hf Hf Hf Hf O O O Hf O O O Hf O O O Hf O O O O O Hf Hf O O O O Hf O Hf O O Ti Ce O O O O O O Ce Ti O Ti Ce Ti O O O O Ce O O O O O", "tags": "001010011000010001111111000001010000111000110110110101100110010001101110211221221112112121212112221212111221111211212211222211222212122112121221111111111111111111111111", "positions_angstrom": [[4.132, 8.754, 5.795], [2.688, 8.373, 5.093], [9.818, 4.797, 14.7], [7.721, 10.191, 6.156], [7.569, 9.126, 11.89], [3.812, 10.216, 6.403], [1.936, 1.716, 5.914], [3.86, 3.494, 10.05], [3.588, 10.066, 11.229], [5.612, 3.394, 6.507], [0.353, 2.418, 8.003], [10.269, 0.332, 6.51], [8.254, 7.881, 8.331], [9.504, 2.784, 10.193], [8.756, 3.938, 7.766], [3.432, 5.638, 8.213], [9.342, 2.672, 8.597], [1.95, 9.854, 13.431], [5.222, 9.386, 13.186], [6.436, 3.253, 10.583], [3.712, 8.477, 11.013], [5.681, 5.533, 9.753], [6.267, 0.881, 11.591], [1.64, 6.127, 9.952], [0.407, 1.832, 6.465], [3.043, 1.366, 8.183], [9.001, 9.326, 8.313], [4.945, 4.82, 6.084], [0.233, 7.231, 5.415], [2.768, 7.74, 12.115], [9.237, 6.753, 5.853], [3.252, 8.14, 9.503], [8.638, 3.799, 6.139], [2.546, 6.866, 8.838], [3.883, 5.871, 6.658], [1.753, 7.31, 5.941], [2.178, 4.891, 15.01], [6.559, 2.44, 11.935], [1.369, 0.761, 11.118], [9.83, 2.774, 5.638], [2.514, 5.866, 5.763], [5.71, 3.415, 8.111], [3.205, 1.646, 12.686], [3.923, 2.68, 13.687], [7.04, 8.724, 5.937], [7.984, 2.656, 12.675], [0.714, 4.18, 15.393], [8.46, 1.379, 8.119], [5.354, 3.948, 9.592], [8.487, 4.028, 15.233], [4.424, 7.41, 6.683], [8.023, 7.604, 11.485], [5.634, 8.903, 5.133], [5.542, 6.304, 11.19], [10.448, 0.787, 14.699], [9.16, 6.843, 7.476], [8.917, 5.226, 5.426], [2.473, 0.257, 12.204], [9.34, 7.42, 12.403], [3.354, 1.25, 6.615], [6.888, 8.104, 7.459], [1.178, 3.554, 11.452], [7.098, 3.296, 5.842], [4.581, 2.198, 6.103], [8.854, 0.055, 7.269], [1.528, 8.342, 16.071], [5.218, 7.882, 10.973], [1.863, 7.658, 7.56], [6.997, 6.407, 11.921], [8.166, 7.458, 9.873], [6.508, 10.128, 12.585], [8.114, 7.74, 5.19], [9.263, 1.513, 23.852], [9.139, 8.009, 14.291], [8.129, 7.137, 18.156], [6.454, 1.51, 23.902], [9.264, 5.015, 23.85], [8.124, 8.596, 20.266], [1.524, 3.262, 22.091], [4.02, 8.511, 23.853], [3.615, 9.931, 15.442], [5.509, 5.878, 18.494], [4.622, 6.405, 16.595], [0.058, 10.26, 23.479], [8.541, 5.054, 19.968], [5.651, 9.272, 15.167], [4.014, 1.518, 23.848], [8.231, 1.643, 20.266], [7.892, 1.512, 22.38], [5.245, 8.336, 19.934], [4.056, 6.761, 21.894], [4.224, 7.578, 14.954], [9.27, 8.514, 23.853], [9.99, 4.546, 13.098], [1.937, 2.603, 17.49], [4.012, 5.015, 23.854], [6.453, 5.011, 23.904], [4.049, 3.269, 21.894], [9.461, 3.227, 19.73], [5.308, 6.762, 23.479], [6.724, 8.659, 18.625], [2.643, 5.013, 22.378], [2.711, 3.127, 19.32], [1.592, 8.246, 18.114], [9.461, 6.984, 19.668], [6.774, 3.262, 22.09], [0.061, 6.762, 23.475], [7.052, 0.288, 14.025], [9.376, 1.559, 15.733], [3.1, 4.943, 20.161], [2.838, 1.386, 20.282], [9.3, 3.261, 21.896], [4.114, 6.665, 19.747], [3.132, 1.082, 16.564], [7.891, 5.012, 22.379], [3.847, 10.111, 19.789], [9.303, 10.26, 21.895], [1.205, 5.013, 23.901], [7.869, 10.254, 18.138], [9.159, 10.404, 19.617], [1.204, 1.511, 23.907], [6.461, 8.514, 23.905], [6.778, 10.261, 22.087], [5.304, 3.262, 23.477], [0.85, 3.491, 19.745], [4.342, 2.047, 18.092], [6.779, 6.763, 22.093], [5.311, 10.26, 23.478], [1.528, 10.262, 22.091], [4.054, 10.259, 21.896], [0.007, 8.98, 19.219], [9.304, 6.764, 21.893], [7.331, 8.197, 14.821], [2.647, 8.513, 22.379], [2.64, 1.513, 22.38], [10.197, 1.369, 18.548], [5.661, 8.254, 16.998], [1.53, 6.764, 22.085], [4.133, 2.179, 15.186], [0.054, 3.261, 23.479], [2.782, 10.103, 18.06], [7.896, 8.512, 22.38], [1.211, 8.511, 23.902], [2.702, 8.414, 20.189], [6.072, 1.35, 17.937], [7.254, 2.241, 15.025], [1.237, 1.076, 15.684], [4.346, 5.551, 11.964], [5.47, 2.92, 13.127], [5.882, 0.535, 16.368], [9.604, 6.31, 15.216], [0.546, 6.594, 18.642], [2.183, 5.642, 11.98], [2.62, 8.533, 14.648], [7.043, 2.795, 17.344], [0.096, 2.346, 17.075], [7.586, 5.067, 17.367], [10.008, 2.972, 12.091], [9.958, 9.777, 14.542], [1.843, 6.254, 14.177], [6.172, 5.297, 15.961], [9.566, 3.742, 17.698], [2.131, 2.283, 9.857], [10.458, 1.685, 13.332], [5.704, 0.104, 19.266], [2.921, 3.982, 13.806], [3.174, 5.045, 16.231], [3.254, 7.11, 18.002]]}, "structure_after_r2SCAN": {"cell_angstrom": [10.5, 10.5, 29.0], "elements": "Si O Si O O O O O O Si O O Si O O O Si O O O Si O O O Si O O O O O Si O Si Si Si Si Si Si O O O O O Si Si O O O Si O O Si O Si Si O O Si O Si O O O O Si O O O O O Si O O Hf O O O O O O O O Hf Hf O Hf O O Hf O O O O O O O O O Hf Hf Hf Hf Hf Hf Hf O Hf O O O O O Hf Hf Hf Hf O O O Hf O O O Hf O O O Hf O O O O O Hf Hf O O O O Hf O Hf O O Ti Ce O O O O O O Ce Ti O Ti Ce Ti O O O O Ce O O O O O", "tags": "001010011000010001111111000001010000111000110110110101100110010001101110211221221112112121212112221212111221111211212211222211222212122112121221111111111111111111111111", "positions_angstrom": [[4.132, 8.754, 5.795], [2.688, 8.373, 5.093], [10.069, 4.762, 14.693], [7.721, 10.191, 6.156], [7.763, 9.13, 11.794], [3.812, 10.216, 6.403], [1.936, 1.716, 5.914], [3.908, 3.558, 10.096], [3.771, 10.022, 11.189], [5.612, 3.394, 6.507], [0.353, 2.418, 8.003], [10.269, 0.332, 6.51], [8.254, 7.881, 8.331], [9.57, 2.785, 10.189], [8.756, 3.938, 7.766], [3.432, 5.638, 8.213], [9.342, 2.672, 8.597], [2.181, 9.796, 13.395], [5.472, 9.4, 13.161], [6.514, 3.26, 10.557], [3.866, 8.435, 10.972], [5.786, 5.534, 9.732], [6.475, 0.887, 11.542], [1.682, 6.135, 9.987], [0.407, 1.832, 6.465], [3.043, 1.366, 8.183], [9.001, 9.326, 8.313], [4.945, 4.82, 6.084], [0.233, 7.231, 5.415], [2.979, 7.683, 12.11], [9.237, 6.753, 5.853], [3.328, 8.099, 9.492], [8.638, 3.799, 6.139], [2.546, 6.866, 8.838], [3.883, 5.871, 6.658], [1.753, 7.31, 5.941], [2.423, 4.837, 14.975], [6.71, 2.446, 11.896], [1.551, 0.741, 11.107], [9.83, 2.774, 5.638], [2.514, 5.866, 5.763], [5.71, 3.415, 8.111], [3.412, 1.579, 12.688], [4.129, 2.606, 13.686], [7.04, 8.724, 5.937], [8.128, 2.702, 12.65], [0.96, 4.13, 15.375], [8.46, 1.379, 8.119], [5.404, 3.96, 9.596], [8.758, 3.974, 15.235], [4.424, 7.41, 6.683], [8.189, 7.59, 11.461], [5.634, 8.903, 5.133], [5.723, 6.296, 11.18], [10.658, 0.763, 14.663], [9.16, 6.843, 7.476], [8.917, 5.226, 5.426], [2.671, 0.217, 12.166], [9.536, 7.414, 12.342], [3.354, 1.25, 6.615], [6.888, 8.104, 7.459], [1.289, 3.521, 11.444], [7.098, 3.296, 5.842], [4.581, 2.198, 6.103], [8.854, 0.055, 7.269], [1.841, 8.258, 16.042], [5.372, 7.859, 10.918], [1.863, 7.658, 7.56], [7.165, 6.405, 11.926], [8.244, 7.408, 9.854], [6.745, 10.134, 12.528], [8.114, 7.74, 5.19], [9.757, 1.381, 23.806], [9.435, 7.961, 14.235], [8.534, 6.984, 18.115], [6.948, 1.379, 23.856], [9.758, 4.883, 23.804], [8.538, 8.47, 20.209], [2.018, 3.13, 22.044], [4.513, 8.38, 23.807], [3.888, 9.859, 15.382], [5.914, 5.766, 18.428], [4.942, 6.315, 16.504], [0.552, 10.128, 23.433], [8.926, 4.944, 19.979], [5.928, 9.192, 15.12], [4.508, 1.386, 23.802], [8.656, 1.503, 20.223], [8.385, 1.38, 22.333], [5.655, 8.23, 19.848], [4.549, 6.629, 21.847], [4.521, 7.512, 14.902], [9.764, 8.382, 23.807], [10.171, 4.536, 13.089], [2.244, 2.526, 17.44], [4.505, 4.883, 23.808], [6.947, 4.879, 23.857], [4.543, 3.137, 21.847], [9.838, 3.114, 19.71], [5.802, 6.63, 23.433], [7.147, 8.521, 18.55], [3.137, 4.881, 22.331], [3.068, 3.012, 19.279], [1.981, 8.12, 18.08], [9.879, 6.86, 19.636], [7.268, 3.13, 22.044], [0.555, 6.63, 23.428], [7.349, 0.314, 13.935], [9.603, 1.529, 15.705], [3.528, 4.814, 20.102], [3.272, 1.269, 20.228], [9.794, 3.129, 21.85], [4.535, 6.548, 19.702], [3.374, 0.98, 16.523], [8.385, 4.88, 22.333], [4.256, 9.985, 19.747], [9.797, 10.129, 21.849], [1.698, 4.881, 23.854], [8.316, 10.066, 18.055], [9.57, 10.276, 19.546], [1.698, 1.379, 23.86], [6.954, 8.382, 23.858], [7.271, 10.129, 22.041], [5.797, 3.13, 23.431], [1.221, 3.358, 19.715], [4.646, 1.944, 18.003], [7.273, 6.632, 22.046], [5.805, 10.128, 23.431], [2.021, 10.131, 22.045], [4.548, 10.127, 21.85], [0.428, 8.847, 19.2], [9.798, 6.632, 21.847], [7.622, 8.185, 14.687], [3.14, 8.381, 22.333], [3.134, 1.381, 22.334], [10.554, 1.271, 18.461], [6.054, 8.128, 16.915], [2.024, 6.632, 22.039], [4.397, 2.102, 15.176], [0.548, 3.129, 23.433], [3.153, 9.991, 18.018], [8.39, 8.38, 22.334], [1.705, 8.379, 23.856], [3.134, 8.284, 20.143], [6.354, 1.266, 17.864], [7.479, 2.228, 14.971], [1.48, 1.043, 15.61], [4.574, 5.533, 12.004], [5.657, 2.883, 13.118], [6.22, 0.448, 16.292], [9.856, 6.272, 15.206], [0.951, 6.456, 18.603], [2.418, 5.571, 11.942], [2.891, 8.465, 14.588], [7.323, 2.717, 17.274], [0.4, 2.296, 17.019], [7.883, 4.978, 17.349], [10.126, 2.97, 12.08], [10.215, 9.742, 14.51], [2.079, 6.189, 14.142], [6.462, 5.16, 15.902], [9.859, 3.67, 17.694], [2.157, 2.312, 9.822], [10.603, 1.669, 13.3], [6.101, -0.01, 19.163], [3.124, 3.9, 13.781], [3.449, 4.997, 16.169], [3.653, 6.999, 17.964]]}, "run_times": ["melt and quench of 2 cells with the learned potential PET-MAD, 64 runs (168 atoms): 2,435 to 5,540 s each on 4 vCPUs (AMD EPYC, Intel Xeon).", "r²SCAN relaxation, 128 runs (168 atoms): 388 to 6,854 s each on 16 vCPUs (AMD EPYC, Intel Xeon).", "HSE06 single point, 3 runs (168 atoms): 588 to 840 s each on 16 vCPUs (AMD EPYC)."]}